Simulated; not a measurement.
{"formula": "Y2Pt3AgSn4", "space_group": "P-4m2", "property": "optical response and colour of a metal", "method": {"name": "r²SCAN", "program": "dft", "known_error": "In our tests on 21 metals, its reflectance near 633 nm missed the measured one by 4 percentage points in the median, but by 19 to 28 in copper, TiN and AuAl₂, and in an earlier test by 38 in VN."}, "notes": ["The spectrum is that of independent particles, without local fields or spin–orbit coupling. The free electrons' damping isn't calculated, but taken as 0.1 eV. The transitions between bands are smeared by 0.1 eV, and their lifetimes, which would smooth peaks and dips, are left out.", "A reflectance is a flat surface's at normal incidence, and the colour is that of its mirror reflection in daylight. They and ε are means over polarisations. The film is free-standing and has that mean ε, and the sunlight is AM1.5G. The sphere is far smaller than the wavelength, and a value for a range is a mean over photon energy.", "The lowest plasmon is taken as the first energy at which ε₁ rises through zero with an ε₂ under 2, or under 5 if that zero is sharp. The strongest peak of energy loss can lie far higher. Over 8 eV ε₁ often grazes zero, so the plasmon can be many eV wide, and another zero could have counted. Its energy hasn't been tested against measurement."], "values": {"unscreened_plasma_energy_of_free_electrons_eV": 5.08, "least_unscreened_plasma_energy_over_polarisations_eV": 5.01, "polarisation_of_plasmon_and_onset": "none, as they are those of the mean ε", "lowest_plasmon_eV": 13.46, "interband_onset_eV": null, "reflectance_percent": {"450 nm": 44, "550 nm": 46, "633 nm": 49, "650 nm": 48}, "permittivity_at_633_nm": {"ε1": 1.5, "ε2": 16}, "interband_ε2": {"0.5 eV": 33, "0.75 eV": 26, "1 eV": 23, "1.25 eV": 18, "1.5 eV": 14, "2 eV": 16, "3 eV": 12, "5 eV": 7.0}, "colour_CIELAB": {"L*": 74, "a*": 1, "b*": 3, "C*": 3}, "sunlight_absorbed_by_an_opaque_piece_percent": 44, "daylight_through_a_10_nm_film_percent": 32, "width_of_hyperbolic_range_eV": 0.0, "absorption_of_a_small_sphere_in_water_um2_per_um3": {"400 to 700 nm": 19, "700 to 1350 nm": 7.9}, "mean_interband_ε2_from_800_to_2500_nm": 22}, "structure": {"cell": {"a": 4.433, "c": 11.178}, "sites": [["Y", "2g", 0, 0.5, 0.241], ["Pt", "1a", 0, 0, 0], ["Pt", "2g", 0, 0.5, 0.633], ["Ag", "1b", 0.5, 0.5, 0], ["Sn", "1c", 0.5, 0.5, 0.5], ["Sn", "1d", 0, 0, 0.5], ["Sn", "2g", 0, 0.5, 0.8632]], "relaxed_in": "r²SCAN", "starting_structure": "a guess, made by putting other elements into a known structure and scaling its cell"}, "ground_state": {"method": "r²SCAN", "program": "dft", "energy_above_hull_meV_per_atom": 115, "magnetic_order": "none"}, "notes_on_the_results": {"notes": ["The free electrons' plasma energy is 5.08 eV (5.1 across c and 5.0 along c). The mean ε₁ first rises through zero at 1.77 eV, but with an ε₂ of 13 that is too damped to count as a plasmon. The lowest zero that is sharp, or has little loss, is the plasmon at 13.46 eV.", "The mean ε₂ of the transitions between bands is already over 1 at 0.3 eV, the lowest energy that is looked at, so no onset is given. A clear window, in which it stays under 1 just above the plasmon, is looked for only where the plasmon lies under 5 eV.", "At 633 nm, by axis, ε is 3.3 + 18i across c and −2.0 + 11i along c.", "The absorption of a small sphere of it in water has no strong, clear peak between 0.5 and 5 eV, but rises to 65 μm² per μm³ by 5 eV. The sphere's plasmon needs ε₁ near −3.5 and a small ε₂.", "From 3.39 eV to 3.97 eV, ε₁ is negative for one polarisation and positive for another, and that is the widest of several such stretches. But to count as hyperbolic it has to be larger in size than ε₂ in both, and no such range is 0.05 eV wide. Within that stretch it comes nearest at 3.84 eV, where ε is 0.75 + 9.6i across c and −1.2 + 11i along c."]}, "run_times": {"this_property": ["r²SCAN single point with independent-particle optics (10 atoms, 294 k-points, 147-point k-mesh for the optics, 166 bands, k·p interpolation between the k-points): 94 s on 4 vCPUs (AMD EPYC)."]}}